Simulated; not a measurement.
{"formula": "MgAl2TiO6", "space_group": "R3", "property": "point defect", "of": {"defect": "O vacancy", "site": ["O", "9b", 0.0552, 0.7004, 0.2782]}, "method": {"name": "HSE06 supercell at one k-point, with the atoms held where r²SCAN left them after a search in PBEsol, and corrected for its size", "program": "VASP 6.6.1, with our DFT code for the band gap and the permittivities, and pydefect 0.10.1 for the correction", "known_error": "Seven anion vacancies' levels were 0.5 eV from measured ones on average."}, "notes": ["In such a compound of Ti, HSE06's gap may be too wide as well as too narrow, and the levels' depths err with it.", "The remaining notes are on the crystal's structure and ground state.", "In a wide-gap oxide of Ti, V, Nb, Ta, Mo or W, the gap in r²SCAN is typically 0 to 15% below the measured edge of absorption, by our tests."], "caution": "Some of these results are doubtful; see the notes after them.", "values": {"host_band_gap_eV": 5.24, "stable_charges": [2, 1, 0], "further_charges_may_be_stable": true, "transition_levels": [{"charges": "+2/+1", "above_valence_band_eV": 3.46, "below_conduction_band_eV": 1.78}, {"charges": "+1/0", "above_valence_band_eV": 3.99, "below_conduction_band_eV": 1.25}]}, "structure": {"cell": {"a": 4.918, "c": 13.263}, "sites": [["Mg", "3a", 0, 0, 0], ["Al", "3a", 0, 0, 0.2132], ["Al", "3a", 0, 0, 0.7088], ["Ti", "3a", 0, 0, 0.5036], ["O", "9b", 0.03, 0.3474, 0.7814], ["O", "9b", 0.0552, 0.7004, 0.2782]], "relaxed_in": "r²SCAN", "starting_structure": "a calculated one from the Alexandria database"}, "ground_state": {"method": "r²SCAN", "program": "our DFT code", "energy_above_hull_meV_per_atom": 46, "magnetic_order": "none"}, "notes_on_the_results": {"notes": ["Charges from +2 to 0 were calculated, in a supercell of 80 atoms whose images lie 9.8 Å apart. There, at one mean-value k-point, away from Γ, VASP relaxed seven defect structures with PBEsol, and then, with r²SCAN, the best at each charge that the defect held. A relaxation stops, often at its first step in the second functional, once it is predicted to gain under 4 meV more in the first or 8 meV in the second, and that gain is counted. One that runs out of steps may have up to 50 meV left. The size correction (after Kumagai and Oba) uses a static permittivity of 13.8 to 15.0 by axis. Of two sites it is on the one that is lowest at a charge of +2, by 0.34 eV in PBEsol. Its other charges were started only there, and on another site its levels may differ.", "VASP then ran HSE06 on three of the defect's structures and on the perfect cell, with the atoms held. Those are the states that were stable in r²SCAN or might become so, and the hybrid hasn't tested any other charge. The valence-band top is the perfect cell's highest level, moved by r²SCAN's step from its k-point to the true top, and the gap of 5.2 eV is HSE06's by our DFT code.", "As the Fermi level rises through the gap, the defect's charge goes from +2 to +1, then 0. (+2/+1) lies 3.46 eV above the valence-band top and 1.78 eV below the conduction-band bottom. (+1/0) lies 3.99 eV above the valence-band top and 1.25 eV below the conduction-band bottom. No negative state was found to be stable in the gap.", "Counting from the valence-band top, the study from r²SCAN's energies, in the same gap, has (+2/+1) at 3.43 eV; (+1/0) at 4.01 eV.", "At a charge of +2, its 2 nearest Al (at first 1.84 to 1.95 Å away) move about 0.25 Å outwards, its nearest Mg (at first 2.00 Å away) moves about 0.2 Å outwards, and its nearest Ti (at first 2.04 Å away) moves about 0.15 Å outwards. At a charge of +1, with one unpaired electron and 63% of the atoms' spin on one Ti, its 2 nearest Al (at first 1.84 to 1.95 Å away) move about 0.2 Å outwards, its nearest Mg (at first 2.00 Å away) moves about 0.1 Å outwards, and its nearest Ti (at first 2.04 Å away) moves about 0.05 Å outwards. At a charge of 0, its 2 nearest Al (at first 1.84 to 1.95 Å away) move about 0.05 Å outwards, its nearest Mg (at first 2.00 Å away) moves about 0.05 Å inwards, and its nearest Ti (at first 2.04 Å away) moves about 0.05 Å inwards.", "No run was made at a negative charge, since the search stops where PBEsol shows no level of the defect's own for more electrons, so such a state isn't ruled out."]}, "run_times": {"this_property": ["Our DFT code, r²SCAN single point (10 atoms, 100 k-points): 6 s on 4 vCPUs (Intel Xeon).", "Our DFT code, HSE06 single point with band energies (10 atoms, 4×4×4 k-mesh, bands at 2 k-points): 18 s on 16 vCPUs (Intel Xeon).", "Our DFT code, r²SCAN single point with band energies (10 atoms, 6×6×6 k-mesh, bands at 4 k-points): 11 s on 4 vCPUs (Intel Xeon).", "Our DFT code, r²SCAN DFPT Γ-point phonons, permittivity and Born charges with their ground state (10 atoms, 100 k-points, further k-points of its own for the field's response): 15 s on 16 vCPUs (Intel Xeon).", "pydefect, finite-size charge corrections, 9 runs: 1 to 3 s each on 4 vCPUs, summing to 20 s.", "Its runs, timed or not, include those on the perfect crystal, and the semilocal search for the defect's structures."]}}